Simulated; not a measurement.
{"formula": "CaAsSe3", "space_group": "P2_1/c", "property": "effective masses", "method": {"name": "r²SCAN+rVV10 without spin–orbit coupling or phonons, as the bare bands' conductivity masses, averaged over each edge's carriers at 300 K", "program": "The DFT code and BoltzTraP2 26.3.1", "known_error": "In our tests against HSE06 with spin–orbit coupling, r²SCAN's mean masses were 8% off for the electrons of 12 semiconductors and 13% off for the holes of nine, which were mostly too light."}, "notes": ["A carrier's mass is the harmonic mean over directions.", "The distance to the next band is the least at one k-point, among the states within 0.1 eV of the edge.", "Coordinates of k are in the reciprocal axes of the conventional cell.", "The remaining notes are on the crystal's structure and ground state.", "The gap in r²SCAN+rVV10 is typically 20 to 30% too narrow, by our tests."], "values": {"electron_mass_mₑ": 1.7, "electron_masses_by_direction_mₑ": {"at 22° from the normal to the bc plane": 0.75, "along b": 3.8, "along [10−1]": 5.8}, "electron_density_of_states_mass_mₑ": 2.2, "effective_density_of_conduction_states_at_300_K_per_cm3": 8.3e+19, "conduction_bottom_at": "zone-boundary point k = (0.5, 0, 0)", "distance_to_the_next_conduction_band_eV": 0.11, "hole_mass_mₑ": 1.7, "hole_masses_by_direction_mₑ": {"at 2° from the normal to the ab plane": 0.95, "at 2° from a": 2.2, "along b": 3.5}, "hole_density_of_states_mass_mₑ": 3.2, "effective_density_of_valence_states_at_300_K_per_cm3": 1.4e+20, "valence_top_at": "near k = (0.27, 0, −0.2)", "distance_to_the_next_valence_band_eV": 0.0}, "structure": {"cell": {"a": 6.979, "b": 7.603, "c": 11.728, "beta": 123.74}, "sites": [["Ca", "4e", 0.2126, 0.1159, 0.2535], ["As", "4e", 0.1427, 0.6128, 0.0697], ["Se", "4e", 0.0978, 0.1782, 0.932], ["Se", "4e", 0.2845, 0.7116, 0.9442], ["Se", "4e", 0.41, 0.0214, 0.7753]], "relaxed_in": "r²SCAN+rVV10", "starting_structure": "a calculated one from the Alexandria database"}, "ground_state": {"method": "r²SCAN+rVV10", "program": "dft", "energy_above_hull_meV_per_atom": 69, "magnetic_order": "none"}, "run_times": {"this_property": ["r²SCAN+rVV10 single point with band energies, 6 runs (20 atoms, 24 k-points): from 18 s (bands at 30 k-points) to 88 s (bands at 320 k-points) on 16 vCPUs (Intel Xeon), summing to 5.3 min.", "r²SCAN+rVV10 single point with band energies (20 atoms, 24 k-points, bands at 1 k-point): 32 s on 4 vCPUs (Intel Xeon).", "BoltzTraP2, band interpolation and Boltzmann transport (20 atoms, 8 bands, 557 irreducible k-points): 19 s on 4 vCPUs (Intel Xeon).", "Together these used 88 vCPU-minutes."]}}